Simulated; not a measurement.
{"subject": "Diffusion of Ta along the coincidence interface of Cu(111) with bcc Ta(110)", "series": ["Solutes and the host's own atoms diffusing along the coincidence interface of Cu(111) with bcc Ta(110), in which the moving element changes", "Diffusion of Ta along interfaces of Cu (fcc), in which the liner or cap changes"], "method": "Plane-wave PAW r²SCAN, at a cutoff of 450 eV, with no spin–orbit coupling, zero-point energy, tunnelling or entropy. The periodic cell has 138 sites and one defect, 8.8 Å from its images. Its size is fixed, as are the atoms at its second interface, 14.7 Å away through the Cu and 9.3 Å on the other side. The perfect crystal's cell has 108 sites, and meshes that are about as dense. A learned potential proposed the defect's forms and the hops between them, some of several atoms at once, from 4.5 Å into the Cu, where heights are negative, to 1.0 Å beyond the interface. The guest wasn't tried on the sites of the Ta or inside that, where it may lie lower. An optimiser of ours then relaxed on r²SCAN's forces the forms that might be lowest, and the forms and saddles of the lowest routes, aiming at 0.03 eV/Å, on 5 k-points and with a Gaussian smearing of 0.25 eV. It passed by those of the host's hops that the potential, corrected by the case's DFT results, put about 0.3 eV or more under their route's top. For some lesser hop it found only a path that stays under the route's top, and no saddle. Hops in which atoms pass from site to site in a ring round the cell were left out. Each relaxed hop was traced from end to end, in steps that move no atom by more than about 1 Å, so a short one may have no points but its ends and its top. No frequencies were calculated. Each energy is a single point on 31 k-points, with a search for lower electronic states, extrapolated from a smearing of 0.15 eV. There the program solves a few k-points and interpolates to the rest, and the search's trials take a coarser mesh. The other methods are such single points on r²SCAN's deciding structures, on 31 k-points, scaled to their own volume of Cu: PBEsol (360 eV, lengths × 0.9964) and RPBE (360 eV, lengths × 1.0269). Lengths, charges and moments are r²SCAN's. A route is a chain of hops that carries Ta on without end, at least partly along the named direction, and its migration barrier is its highest point over that defect's lowest form. A guest and its vacancy or extra atom travel together, within about half the cell's width, so routes on which they part are left out. Each activation energy counts from the lowest state in its own cell, so where the interface binds the mover it can have a higher one than the crystal and still carry more. An activation energy adds the cost of forming that defect from the lowest state of Ta in the same cell, with the host's atoms taken from or given to the perfect crystal.", "known_errors": "In random cases without a gap, a second search, twice as hard and on another potential, changed the easiest direction's value by 0.03 eV on average (2% of the mean value), and by over 0.1 eV in 4 of 32, and the other direction's by 0.02 eV on average (1% of the mean value), and by over 0.1 eV in 3 of 32. In tests, mostly of metals' grain boundaries, a new search in a cell of about twice the area changed the easiest direction's value by 0.15 eV on average (8% of the mean value), and by over 0.1 eV in 7 of 12, and the other direction's by 0.13 eV on average (6% of the mean value), and by over 0.1 eV in 3 of 11. One ordered boundary or interface at 0 K isn't a real one, which is more disordered and has many routes.", "lab_check": "This sort missed its lab check, of activation energies along wires' interfaces. Differences between liners or caps were off by 0.39 eV, or 128% of their measured size. Real liners and caps are often amorphous, and ours are crystals.", "clean_interface": {"method": "r²SCAN", "surface_cells_of_wire_and_partner": [14, 10], "angle_between_their_shortest_lattice_vectors_deg": 10.2, "wire_strain_percent": 0, "partner_principal_strains_percent": [3.1, -2.7], "wire_thickness_A": 14.7, "partner_thickness_A": 9.2, "wire_atoms_in_a_full_layer": 14, "wire_atoms_added_at_the_interface": 0, "wires_outer_layers": [{"atoms": 14, "spacing_from_the_partners_first_layer_A": 2.31}], "pairs_across_the_interface": {"Cu-Ta": {"shortest_A": 2.53, "within_3.62_A": {"pairs_per_nm2": 58.1, "mean_A": 2.99}}}, "work_of_separation_J_m2": 3.49, "work_of_parting_one_layer_within_the_wire_J_m2": 3.08, "found_by": "learned potentials' searches over translations and the number of the wire's atoms, with the lowest forms relaxed in r²SCAN. The orientation and termination were chosen, and the interface was kept sharp."}, "doubts": ["Some of these results are doubtful; see the notes after them."], "in_the_perfect_crystal": [{"defect": "Ta on a site", "searched": {"PET-MAD": {"starts": 5, "forms": 1}, "r²SCAN": {"forms": 1}}, "forms": [{"form": "A", "Ta": {"neighbours_A": {"Cu": [2.59, 2.59, 2.59, 2.59, 2.59, 2.59, 2.59, 2.59, 2.59, 2.59, 2.59, 2.59]}, "next_atom_beyond_those_A": 3.57, "Voronoi_volume_A3": 12.3, "from_the_nearest_Cu_site_A": 0.0, "Bader_charge_e": 1.18, "moment_muB": 0.0}, "over_the_lowest_form_eV": {"r²SCAN": 0.0}}], "lowest_form_over_the_lowest_state_of_Ta_here_eV": {"r²SCAN": 0.0, "PBEsol": 0.0, "RPBE": 0.0}}, {"defect": "Ta in place of Cu, with one Cu vacancy", "searched": {"PET-MAD": {"starts": 20, "forms": 6, "paths": 8}, "r²SCAN": {"forms": 6, "paths": 2}}, "forms": [{"form": "A", "Ta": {"neighbours_A": {"Cu": [2.59, 2.59, 2.59, 2.59, 2.59, 2.59, 2.59, 2.59, 2.6, 2.6, 2.6, 2.6]}, "next_atom_beyond_those_A": 3.57, "Voronoi_volume_A3": 12.3, "from_the_nearest_Cu_site_A": 0.01, "Bader_charge_e": 1.18, "moment_muB": 0.0}, "emptiest_Cu_site_before_it_was_emptied": {"neighbours_A": {"Cu": [2.53, 2.53, 2.53, 2.53, 2.53, 2.53, 2.53, 2.53, 2.53, 2.53, 2.53, 2.53]}, "next_atom_beyond_those_A": 3.58, "Voronoi_volume_A3": 11.4}, "nearest_atom_to_that_site_now_A": 2.48, "Ta_to_that_A": 6.68, "over_the_lowest_form_eV": {"r²SCAN": 0.0}}, {"form": "B", "Ta": {"neighbours_A": {"Cu": [2.55, 2.55, 2.55, 2.55, 2.58, 2.58, 2.64, 2.64, 2.64, 2.64, 2.67]}, "next_atom_beyond_those_A": 3.39, "Voronoi_volume_A3": 13.5, "from_the_nearest_Cu_site_A": 0.16, "Bader_charge_e": 1.19, "moment_muB": 0.0}, "emptiest_Cu_site_before_it_was_emptied": {"neighbours_A": {"Cu": [2.53, 2.53, 2.53, 2.53, 2.53, 2.53, 2.53, 2.53, 2.53, 2.53, 2.53, 2.53]}, "next_atom_beyond_those_A": 3.58, "Voronoi_volume_A3": 11.4}, "nearest_atom_to_that_site_now_A": 2.36, "Ta_to_that_A": 2.36, "over_the_lowest_form_eV": {"r²SCAN": 0.01}}, {"form": "C", "Ta": {"neighbours_A": {"Cu": [2.58, 2.58, 2.58, 2.58, 2.59, 2.59, 2.6, 2.6, 2.6, 2.6, 2.61, 2.62]}, "next_atom_beyond_those_A": 3.55, "Voronoi_volume_A3": 12.3, "from_the_nearest_Cu_site_A": 0.03, "Bader_charge_e": 1.18, "moment_muB": 0.0}, "emptiest_Cu_site_before_it_was_emptied": {"neighbours_A": {"Cu": [2.53, 2.53, 2.53, 2.53, 2.53, 2.53, 2.53, 2.53, 2.53, 2.53, 2.53, 2.53]}, "next_atom_beyond_those_A": 3.58, "Voronoi_volume_A3": 11.4}, "nearest_atom_to_that_site_now_A": 2.41, "Ta_to_that_A": 5.03, "over_the_lowest_form_eV": {"r²SCAN": 0.02}}, {"form": "D", "Ta": {"neighbours_A": {"Cu": [2.58, 2.58, 2.58, 2.59, 2.59, 2.59, 2.59, 2.59, 2.59, 2.59, 2.59, 2.59]}, "next_atom_beyond_those_A": 3.57, "Voronoi_volume_A3": 12.2, "from_the_nearest_Cu_site_A": 0.0, "Bader_charge_e": 1.17, "moment_muB": 0.0}, "emptiest_Cu_site_before_it_was_emptied": {"neighbours_A": {"Cu": [2.53, 2.53, 2.53, 2.53, 2.53, 2.53, 2.53, 2.53, 2.53, 2.53, 2.53, 2.53]}, "next_atom_beyond_those_A": 3.58, "Voronoi_volume_A3": 11.4}, "nearest_atom_to_that_site_now_A": 2.48, "Ta_to_that_A": 3.58, "over_the_lowest_form_eV": {"r²SCAN": 0.06}}], "lowest_form_over_the_lowest_state_of_Ta_here_eV": {"r²SCAN": 1.12, "PBEsol": 1.22, "RPBE": 0.97}, "main_hops": [{"hop": 1, "between_forms": ["B", "B"], "atoms_that_move_A": [["Ta", 2.2]], "Ta_at_the_top": {"neighbours_A": {"Cu": [2.45, 2.45, 2.45, 2.45, 2.75, 2.75, 2.75, 2.75]}, "next_atom_beyond_those_A": 3.27, "Voronoi_volume_A3": 15.1, "Bader_charge_e": 1.21, "moment_muB": 0.0}, "top_over_its_two_ends_eV": {"r²SCAN": [0.76, 0.76]}, "top_over_the_lowest_form_eV": {"r²SCAN": 0.77}}], "lowest_route_in_any_direction": {"hops_in_a_repeat": 5, "repeat_A": 2.53, "highest_hop": 1, "migration_barrier_eV": {"r²SCAN": 0.77, "PBEsol": 0.75, "RPBE": 0.79}}}, {"defect": "Ta as an interstitial, or on a site beside an interstitial Cu atom", "not_calculated": "The learned potential put this defect's forms, and any routes that it found, over 1 eV above another's."}], "at_the_interface": [{"defect": "Ta on a site", "searched": {"PET-MAD": {"starts": 44, "forms": 27}, "r²SCAN": {"forms": 5}}, "forms": [{"form": "A", "Ta": {"height_A": -1.05, "neighbours_A": {"Cu": [2.57, 2.58, 2.6, 2.61, 2.62, 2.67, 2.72, 2.74, 2.76], "Ta": [2.67]}, "next_atom_beyond_those_A": 3.03, "Voronoi_volume_A3": 14.0, "from_the_nearest_Cu_site_A": 0.09, "Bader_charge_e": 0.8, "moment_muB": 0.0}, "over_the_lowest_form_eV": {"r²SCAN": 0.0}}, {"form": "B", "Ta": {"height_A": -1.03, "neighbours_A": {"Cu": [2.57, 2.58, 2.59, 2.62, 2.65, 2.69, 2.69, 2.71, 2.75], "Ta": [2.69, 3.0, 3.08]}, "next_atom_beyond_those_A": 3.25, "Voronoi_volume_A3": 14.0, "from_the_nearest_Cu_site_A": 0.02, "Bader_charge_e": 0.79, "moment_muB": 0.0}, "over_the_lowest_form_eV": {"r²SCAN": 0.04}}, {"form": "C", "Ta": {"height_A": -1.04, "neighbours_A": {"Cu": [2.56, 2.57, 2.58, 2.61, 2.61, 2.68, 2.69, 2.73, 2.78], "Ta": [2.72, 2.92, 3.05]}, "next_atom_beyond_those_A": 3.44, "Voronoi_volume_A3": 13.9, "from_the_nearest_Cu_site_A": 0.1, "Bader_charge_e": 0.77, "moment_muB": 0.0}, "over_the_lowest_form_eV": {"r²SCAN": 0.08}}], "lowest_form_over_the_lowest_state_of_Ta_here_eV": {"r²SCAN": 0.0, "PBEsol": 0.0, "RPBE": 0.0}}, {"defect": "Ta in place of Cu, with one Cu vacancy", "searched": {"PET-MAD": {"starts": 292, "forms": 264, "paths": 627}, "r²SCAN": {"forms": 34, "paths": 19, "further_tops_looked_at": 4}}, "forms": [{"form": "A", "Ta": {"height_A": -1.04, "neighbours_A": {"Cu": [2.56, 2.6, 2.61, 2.61, 2.63, 2.64, 2.72, 2.75, 2.85], "Ta": [2.71, 2.91, 3.07]}, "next_atom_beyond_those_A": 3.42, "Voronoi_volume_A3": 14.1, "from_the_nearest_Cu_site_A": 0.12, "Bader_charge_e": 0.79, "moment_muB": 0.0}, "emptiest_Cu_site_before_it_was_emptied": {"height_A": -1.41, "neighbours_A": {"Cu": [2.41, 2.42, 2.43, 2.45, 2.46, 2.49, 2.5, 2.53, 2.62], "Ta": [2.53]}, "next_atom_beyond_those_A": 3.44, "Voronoi_volume_A3": 11.8}, "nearest_atom_to_that_site_now_A": 2.09, "Ta_to_that_A": 4.35, "over_the_lowest_form_eV": {"r²SCAN": 0.0}}, {"form": "B", "Ta": {"height_A": -1.04, "neighbours_A": {"Cu": [2.57, 2.6, 2.61, 2.61, 2.64, 2.67, 2.73, 2.75, 2.76], "Ta": [2.66]}, "next_atom_beyond_those_A": 3.04, "Voronoi_volume_A3": 14.1, "from_the_nearest_Cu_site_A": 0.09, "Bader_charge_e": 0.78, "moment_muB": -0.0}, "emptiest_Cu_site_before_it_was_emptied": {"height_A": -1.41, "neighbours_A": {"Cu": [2.41, 2.42, 2.43, 2.45, 2.46, 2.49, 2.5, 2.53, 2.62], "Ta": [2.53]}, "next_atom_beyond_those_A": 3.44, "Voronoi_volume_A3": 11.8}, "nearest_atom_to_that_site_now_A": 2.27, "Ta_to_that_A": 4.38, "over_the_lowest_form_eV": {"r²SCAN": 0.02}}, {"form": "C", "Ta": {"height_A": -1.04, "neighbours_A": {"Cu": [2.57, 2.59, 2.6, 2.61, 2.62, 2.64, 2.73, 2.77, 2.79], "Ta": [2.69, 2.98, 3.06]}, "next_atom_beyond_those_A": 3.34, "Voronoi_volume_A3": 14.1, "from_the_nearest_Cu_site_A": 0.22, "Bader_charge_e": 0.78, "moment_muB": 0.0}, "emptiest_Cu_site_before_it_was_emptied": {"height_A": -1.41, "neighbours_A": {"Cu": [2.42, 2.44, 2.44, 2.45, 2.47, 2.48, 2.49, 2.5, 2.63], "Ta": [2.54]}, "next_atom_beyond_those_A": 3.35, "Voronoi_volume_A3": 11.9}, "nearest_atom_to_that_site_now_A": 2.16, "Ta_to_that_A": 4.71, "over_the_lowest_form_eV": {"r²SCAN": 0.06}}, {"form": "D", "Ta": {"height_A": -1.04, "neighbours_A": {"Cu": [2.55, 2.61, 2.64, 2.64, 2.65, 2.65, 2.66, 2.67], "Ta": [2.6]}, "next_atom_beyond_those_A": 3.01, "Voronoi_volume_A3": 15.0, "from_the_nearest_Cu_site_A": 0.43, "Bader_charge_e": 0.81, "moment_muB": 0.0}, "emptiest_Cu_site_before_it_was_emptied": {"height_A": -1.1, "neighbours_A": {"Cu": [2.42, 2.48, 2.5, 2.51, 2.55, 2.63, 2.64, 2.66, 2.67], "Ta": [2.61, 2.97, 3.16]}, "next_atom_beyond_those_A": 3.52, "Voronoi_volume_A3": 13.0}, "nearest_atom_to_that_site_now_A": 2.13, "Ta_to_that_A": 2.13, "over_the_lowest_form_eV": {"r²SCAN": 0.67}}, {"form": "E", "Ta": {"height_A": -1.06, "neighbours_A": {"Cu": [2.5, 2.58, 2.61, 2.68, 2.75, 2.8, 2.83, 2.91, 3.21], "Ta": [2.65, 3.0, 3.07, 3.3]}, "next_atom_beyond_those_A": 3.74, "Voronoi_volume_A3": 16.0, "from_the_nearest_Cu_site_A": 0.16, "Bader_charge_e": 0.75, "moment_muB": 0.0}, "emptiest_Cu_site_before_it_was_emptied": {"height_A": -1.02, "neighbours_A": {"Cu": [2.45, 2.5, 2.54, 2.55, 2.6, 2.62, 2.64, 2.69, 2.81], "Ta": [2.61, 3.0, 3.08]}, "next_atom_beyond_those_A": 3.22, "Voronoi_volume_A3": 13.2}, "nearest_atom_to_that_site_now_A": 1.96, "Ta_to_that_A": 2.52, "over_the_lowest_form_eV": {"r²SCAN": 1.01}}], "main_hops": [{"hop": 1, "between_forms": ["one that isn't listed", "one that isn't listed"], "atoms_that_move_A": [["Cu", 2.72], ["Ta", 2.49], ["Cu", 1.97]], "Ta_at_the_top": {"height_A": -1.18, "neighbours_A": {"Cu": [2.48, 2.52, 2.56, 2.64, 2.66, 2.73, 2.79], "Ta": [2.69, 2.95, 3.05]}, "next_atom_beyond_those_A": 3.21, "Voronoi_volume_A3": 15.4, "Bader_charge_e": 0.78, "moment_muB": 0.0}, "top_over_the_lowest_form_eV": {"r²SCAN": 1.27}}, {"hop": 2, "between_forms": ["one that isn't listed", "one that isn't listed"], "atoms_that_move_A": [["Cu", 2.59], ["Cu", 2.45]], "Cu_at_the_top": {"height_A": -1.13, "neighbours_A": {"Cu": [2.32, 2.44, 2.46, 2.47, 2.47, 2.85], "Ta": [2.62, 2.67, 2.84]}, "next_atom_beyond_those_A": 3.14, "Voronoi_volume_A3": 13.5, "Bader_charge_e": -0.35, "moment_muB": 0.0}, "top_over_the_lowest_form_eV": {"r²SCAN": 1.3}}, {"hop": 3, "between_forms": ["one that isn't listed", "one that isn't listed"], "atoms_that_move_A": [["Cu", 2.52]], "Cu_at_the_top": {"height_A": -3.19, "neighbours_A": {"Cu": [2.31, 2.34, 2.37, 2.41, 2.64, 2.7, 2.78, 2.84], "Ta": [2.88]}, "next_atom_beyond_those_A": 3.3, "Voronoi_volume_A3": 14.4, "Bader_charge_e": 0.0, "moment_muB": -0.0}, "top_over_the_lowest_form_eV": {"r²SCAN": 1.31}}, {"hop": 4, "between_forms": ["E", "D"], "atoms_that_move_A": [["Ta", 2.11]], "Ta_at_the_top": {"height_A": -1.11, "neighbours_A": {"Cu": [2.46, 2.51, 2.58, 2.72, 2.76, 3.02], "Ta": [2.75, 2.89, 2.95]}, "next_atom_beyond_those_A": 3.27, "Voronoi_volume_A3": 16.5, "Bader_charge_e": 0.71, "moment_muB": 0.0}, "top_over_its_two_ends_eV": {"r²SCAN": [0.33, 0.68]}, "top_over_the_lowest_form_eV": {"r²SCAN": 1.35}}], "lowest_route_along_[-101]": {"highest_hop": 4, "migration_barrier_eV": {"r²SCAN": 1.35, "PBEsol": 1.32, "RPBE": 1.16}}, "lowest_route_along_[1-21]": {"highest_hop": 4, "migration_barrier_eV": {"r²SCAN": 1.35, "PBEsol": 1.32, "RPBE": 1.16}}}, {"defect": "Ta as an interstitial, or on a site beside an interstitial Cu atom", "not_calculated": "The learned potential put this defect's forms, and any routes that it found, over 1 eV above another's."}], "result": {"in the perfect crystal": {"carried_in_r²SCAN_by": "Ta in place of Cu, with one Cu vacancy", "activation_energy_eV": {"r²SCAN": 1.89, "PBEsol": 1.97, "RPBE": 1.76}}, "along [-101]": {"carried_in_r²SCAN_by": "Ta in place of Cu, with one Cu vacancy", "activation_energy_eV": {"r²SCAN": 1.82, "PBEsol": 1.89, "RPBE": 1.69}}, "along [1-21]": {"carried_in_r²SCAN_by": "Ta in place of Cu, with one Cu vacancy", "activation_energy_eV": {"r²SCAN": 1.82, "PBEsol": 1.89, "RPBE": 1.69}}, "segregation_energy_eV_negative_if_bound": {"r²SCAN": -0.75, "PBEsol": -0.7, "RPBE": -0.76}, "easiest_top_over_the_lowest_state_in_the_perfect_crystal_eV": {"r²SCAN": 1.07, "PBEsol": 1.19, "RPBE": 0.93}, "easiest_direction_less_the_perfect_crystal_eV": {"r²SCAN": -0.07, "PBEsol": -0.08, "RPBE": -0.07}, "agreement": "The methods agree on the sign. In r²SCAN, PBEsol and RPBE the activation energy is lower along the interface. They span 0.01 eV, or 12% of the largest.", "with_the_segregation_energy_counted": {"about": "That difference plus the segregation energy is the change in the activation energy of the flux of Ta, while it's dilute and in equilibrium with the perfect crystal. A strongly bound one soon fills its sites, and then gains less.", "easiest_direction_less_the_perfect_crystal_eV": {"r²SCAN": -0.82, "PBEsol": -0.78, "RPBE": -0.83}, "agreement": "The methods agree on the sign. In r²SCAN, PBEsol and RPBE that flux has a lower activation energy along the interface. They span 0.05 eV, or 6% of the largest."}, "log10_rates": {"about": "The common logarithm of (kT/h) exp(−E/kT), per second, with that activation energy as E. The prefactor is assumed, and entropies and correlation are left out, so it may be off by a few powers of ten.", "at_100_C": {"easiest direction": {"r²SCAN": -11.7, "PBEsol": -12.6, "RPBE": -9.9, "spread": 2.7}, "perfect crystal": {"r²SCAN": -12.6, "PBEsol": -13.7, "RPBE": -10.9, "spread": 2.8}}, "at_400_C": {"easiest direction": {"r²SCAN": -0.5, "PBEsol": -1.0, "RPBE": 0.5, "spread": 1.5}, "perfect crystal": {"r²SCAN": -1.0, "PBEsol": -1.6, "RPBE": -0.0, "spread": 1.6}}}}, "structures": {"of": "Ta in place of Cu, with one Cu vacancy, at the interface, relaxed in r²SCAN", "cell_A": [[7.5846, 4.379, 0.0], [-2.5282, 8.7579, 0.0], [0.9129, 1.7468, 23.9855]], "interface_at_z_A": 11.99, "symbols": "Ta Ta Ta Ta Ta Ta Ta Ta Ta Ta Cu Cu Cu Cu Cu Cu Cu Cu Cu Cu Cu Cu Cu Cu Ta Ta Ta Ta Ta Ta Ta Ta Ta Ta Ta Ta Ta Ta Ta Ta Ta Ta Ta Ta Ta Ta Ta Ta Ta Ta Ta Ta Ta Ta Cu Cu Cu Cu Cu Cu Cu Cu Cu Cu Cu Cu Cu Cu Cu Cu Cu Cu Cu Cu Cu Cu Cu Cu Cu Cu Cu Cu Cu Cu Cu Cu Cu Cu Cu Cu Cu Cu Cu Cu Cu Cu Cu Cu Cu Cu Cu Cu Cu Cu Cu Cu Cu Cu Cu Cu Cu Cu Cu Cu Cu Cu Cu Cu Cu Cu Cu Cu Cu Cu Cu Cu Cu Cu Cu Cu Cu Cu Cu Cu Cu Cu Ta", "lowest_form_A": [[3.62, 4.77, 20.0], [0.04, 10.9, 20.0], [2.33, 9.19, 20.1], [1.36, 6.51, 20.11], [0.34, 3.87, 20.05], [6.9, 5.65, 20.02], [3.34, 11.82, 20.03], [-0.98, 8.27, 20.04], [5.62, 10.02, 20.08], [4.63, 7.39, 20.05], [4.9, 8.84, 22.41], [6.29, 11.15, 22.4], [5.03, 13.2, 22.3], [6.22, 6.82, 22.32], [1.11, 6.77, 22.62], [0.08, 9.01, 22.3], [1.11, 2.26, 22.24], [7.39, 9.02, 22.46], [2.48, 8.84, 22.6], [1.38, 11.19, 22.22], [2.27, 4.45, 22.22], [3.82, 10.99, 22.42], [5.09, 4.63, 22.24], [3.55, 6.62, 22.31], [6.21, 7.86, 13.18], [5.22, 5.2, 13.07], [4.99, 12.19, 13.07], [3.94, 9.6, 13.25], [2.96, 6.94, 13.18], [1.88, 4.33, 13.16], [0.96, 1.69, 13.08], [1.61, 11.35, 12.89], [0.7, 8.7, 13.14], [-0.35, 6.08, 13.2], [0.3, 3.89, 15.45], [6.88, 5.65, 15.37], [-0.97, 8.28, 15.42], [5.61, 10.04, 15.5], [4.59, 7.38, 15.48], [3.59, 4.76, 15.39], [0.07, 10.9, 15.35], [3.31, 11.8, 15.37], [2.33, 9.15, 15.45], [1.31, 6.52, 15.47], [1.96, 4.33, 17.73], [0.95, 1.7, 17.7], [0.69, 8.72, 17.76], [-0.32, 6.08, 17.8], [6.25, 7.83, 17.77], [5.24, 5.2, 17.71], [1.69, 11.34, 17.71], [4.99, 12.22, 17.74], [3.97, 9.6, 17.79], [2.96, 6.97, 17.78], [5.34, 6.42, 0.51], [-1.0, 4.25, 0.6], [5.38, 10.85, 0.46], [6.61, 4.24, 0.4], [1.55, 4.22, 0.5], [0.27, 6.47, 0.61], [-0.95, 8.68, 0.38], [0.28, 2.05, 0.42], [2.83, 6.39, 0.56], [1.56, 8.66, 0.51], [2.83, 2.1, 0.34], [4.1, 8.61, 0.51], [2.83, 10.82, 0.42], [4.09, 4.25, 0.41], [6.65, 5.71, 2.52], [0.32, 3.52, 2.57], [-0.98, 5.72, 2.61], [5.39, 12.3, 2.5], [2.86, 3.53, 2.51], [1.56, 5.71, 2.6], [0.3, 7.93, 2.58], [1.6, 1.36, 2.48], [4.11, 5.7, 2.56], [2.83, 7.9, 2.57], [1.58, 10.12, 2.52], [5.35, 7.89, 2.6], [4.1, 10.1, 2.53], [5.39, 3.53, 2.49], [1.58, 7.19, 4.64], [2.85, 9.37, 4.62], [4.13, 2.81, 4.58], [2.85, 4.99, 4.62], [5.37, 9.36, 4.64], [4.14, 11.55, 4.58], [5.4, 4.99, 4.58], [4.1, 7.17, 4.64], [-0.94, 7.18, 4.64], [0.35, 0.62, 4.57], [6.65, 7.18, 4.61], [0.34, 9.38, 4.62], [1.62, 2.81, 4.59], [0.32, 4.99, 4.65], [2.85, 6.46, 6.71], [4.12, 8.62, 6.71], [2.86, 10.82, 6.64], [4.14, 4.28, 6.65], [6.66, 8.64, 6.7], [5.4, 10.81, 6.7], [6.68, 4.25, 6.62], [5.4, 6.45, 6.64], [0.35, 6.46, 6.71], [-0.92, 8.63, 6.7], [0.36, 2.08, 6.62], [1.61, 8.65, 6.73], [2.89, 2.08, 6.69], [1.62, 4.27, 6.69], [4.15, 5.75, 8.71], [5.44, 7.91, 8.76], [4.08, 10.09, 8.74], [2.87, 12.28, 8.64], [0.39, 3.54, 8.74], [-0.86, 5.73, 8.77], [5.37, 12.22, 8.78], [6.71, 5.72, 8.62], [1.65, 5.71, 8.81], [0.37, 7.93, 8.8], [1.6, 1.36, 8.71], [2.89, 7.9, 8.87], [1.62, 10.13, 8.8], [2.92, 3.56, 8.76], [5.48, 4.96, 10.57], [6.79, 7.07, 10.77], [1.76, 2.88, 10.82], [0.41, 4.9, 10.88], [-0.87, 7.33, 10.9], [5.36, 13.68, 10.76], [3.09, 4.98, 10.92], [1.54, 7.04, 10.95], [0.26, 9.53, 10.78], [4.3, 7.16, 10.95], [2.64, 9.21, 10.99], [3.63, 11.48, 10.9], [5.37, 9.53, 10.95]], "top_of_the_easiest_route_A": [[3.62, 4.77, 20.0], [0.04, 10.9, 20.0], [2.33, 9.19, 20.1], [1.36, 6.51, 20.11], [0.34, 3.87, 20.05], [6.9, 5.65, 20.02], [3.34, 11.82, 20.03], [-0.98, 8.27, 20.04], [5.62, 10.02, 20.08], [4.63, 7.39, 20.05], [4.9, 8.84, 22.41], [6.29, 11.15, 22.4], [5.03, 13.2, 22.3], [6.22, 6.82, 22.32], [1.11, 6.77, 22.62], [0.08, 9.01, 22.3], [1.11, 2.26, 22.24], [7.39, 9.02, 22.46], [2.48, 8.84, 22.6], [1.38, 11.19, 22.22], [2.27, 4.45, 22.22], [3.82, 10.99, 22.42], [5.09, 4.63, 22.24], [3.55, 6.62, 22.31], [6.18, 7.67, 13.13], [5.15, 5.0, 13.09], [4.96, 12.05, 13.04], [3.93, 9.41, 13.18], [2.93, 6.82, 13.18], [1.96, 4.26, 13.1], [0.94, 1.63, 13.1], [1.66, 11.1, 13.19], [0.61, 8.52, 13.18], [-0.39, 5.93, 13.2], [0.29, 3.8, 15.41], [6.85, 5.56, 15.38], [-1.02, 8.17, 15.41], [5.59, 9.92, 15.48], [4.59, 7.3, 15.45], [3.58, 4.67, 15.42], [0.02, 10.8, 15.42], [3.34, 11.68, 15.44], [2.3, 9.04, 15.49], [1.29, 6.43, 15.47], [1.94, 4.3, 17.73], [0.93, 1.66, 17.71], [0.67, 8.66, 17.78], [-0.33, 6.03, 17.8], [6.24, 7.79, 17.76], [5.23, 5.17, 17.72], [1.68, 11.29, 17.74], [4.99, 12.18, 17.74], [3.96, 9.56, 17.8], [2.95, 6.93, 17.77], [5.35, 6.49, 0.51], [-0.99, 4.31, 0.6], [5.4, 10.91, 0.44], [6.63, 4.31, 0.4], [1.57, 4.29, 0.51], [0.29, 6.53, 0.6], [-0.93, 8.74, 0.37], [0.29, 2.12, 0.42], [2.85, 6.46, 0.56], [1.58, 8.72, 0.5], [2.85, 2.16, 0.33], [4.12, 8.68, 0.51], [2.85, 10.89, 0.42], [4.1, 4.32, 0.4], [6.68, 5.83, 2.52], [0.35, 3.64, 2.56], [-0.94, 5.84, 2.59], [5.42, 12.42, 2.48], [2.89, 3.65, 2.51], [1.6, 5.83, 2.59], [0.34, 8.05, 2.56], [1.63, 1.48, 2.48], [4.14, 5.82, 2.56], [2.86, 8.02, 2.56], [1.61, 10.24, 2.51], [5.38, 8.01, 2.59], [4.13, 10.22, 2.52], [5.42, 3.65, 2.49], [1.63, 7.35, 4.64], [2.9, 9.54, 4.6], [4.18, 2.98, 4.59], [2.91, 5.16, 4.61], [5.41, 9.54, 4.61], [4.18, 11.74, 4.57], [5.45, 5.16, 4.6], [4.15, 7.34, 4.62], [-0.88, 7.37, 4.6], [0.4, 0.79, 4.58], [6.7, 7.35, 4.61], [0.38, 9.56, 4.6], [1.66, 2.98, 4.58], [0.36, 5.16, 4.63], [2.93, 6.68, 6.67], [4.19, 8.83, 6.65], [2.94, 11.05, 6.66], [4.21, 4.49, 6.66], [6.71, 8.87, 6.68], [5.49, 11.06, 6.62], [6.74, 4.47, 6.65], [5.47, 6.68, 6.65], [0.39, 6.69, 6.71], [-0.86, 8.87, 6.68], [0.43, 2.31, 6.63], [1.66, 8.87, 6.71], [2.94, 2.31, 6.67], [1.68, 4.51, 6.64], [4.22, 6.04, 8.7], [5.51, 8.18, 8.77], [4.31, 10.32, 8.61], [2.96, 12.54, 8.77], [0.46, 3.85, 8.67], [-0.81, 6.01, 8.82], [5.47, 12.49, 8.76], [6.79, 5.99, 8.63], [1.71, 6.08, 8.74], [0.42, 8.23, 8.81], [1.68, 1.6, 8.74], [2.99, 8.24, 8.79], [1.7, 10.4, 8.78], [2.93, 3.85, 8.71], [5.55, 5.42, 10.65], [6.88, 7.46, 10.69], [5.71, 9.72, 11.0], [1.63, 3.08, 10.76], [0.61, 5.35, 10.83], [-0.74, 7.57, 10.95], [5.39, 13.87, 10.76], [2.99, 5.65, 10.81], [1.82, 7.84, 10.89], [0.49, 9.9, 10.9], [4.34, 7.69, 10.97], [1.42, 12.32, 10.88], [3.37, 10.82, 10.89]]}, "notes_on_the_results": {"doubts": ["For Ta in place of Cu, with one Cu vacancy, at the interface: in this narrow cell it can travel through its periodic image, by a closed row of displaced atoms or by leaving a part of itself behind, which is no lone defect's route. Such forms, and the hops whose proposed paths do so, were set aside. ", "For Ta in place of Cu, with one Cu vacancy, at the interface: at its highest point in either direction the two sides have sheared by 0.4 Å, which one defect couldn't do to a wide interface, so that barrier may depend on the cell's width."]}, "run_times": ["search for forms and paths on the learned potential PET-MAD, 19 runs (107 to 138 atoms): 2 to 4,444 s each on 8 vCPUs (AMD EPYC, Intel Xeon).", "search for forms and paths on the learned potential PET-MAD, 3 runs (137 to 139 atoms): 1,733 to 7,718 s each on 16 vCPUs (AMD EPYC, Intel Xeon).", "force constants on the learned potential PET-MAD, from which DFT's optimiser starts, 24 runs (137 to 138 atoms): 35 to 198 s each on 8 vCPUs (AMD EPYC, Intel Xeon).", "r²SCAN relaxations of forms, paths and saddles in the DFT code, 26 runs (137 to 138 atoms): 26 to 656 s each on one H100.", "r²SCAN single point, with a search for lower electronic states, in the DFT code, 12 runs (137 to 138 atoms): 38 to 55 s each on one H100.", "PBEsol stresses of the perfect crystal, for its lattice, in the DFT code (1 atoms): 4 s on 16 vCPUs (AMD EPYC).", "PBEsol single point, with a search for lower electronic states, in the DFT code, 6 runs (137 to 138 atoms): 25 to 28 s each on one H100.", "RPBE stresses of the perfect crystal, for its lattice, in the DFT code (1 atoms): 5 s on 16 vCPUs (AMD EPYC).", "RPBE single point, with a search for lower electronic states, in the DFT code, 6 runs (137 to 138 atoms): 27 to 32 s each on one H100.", "r²SCAN single point, with a search for lower electronic states, in the DFT code, 7 runs (107 to 138 atoms): 23 to 64 s each on one H200.", "PBEsol single point, with a search for lower electronic states, in the DFT code, 5 runs (107 to 138 atoms): 18 to 25 s each on one H200.", "RPBE single point, with a search for lower electronic states, in the DFT code, 5 runs (107 to 138 atoms): 18 to 30 s each on one H200.", "r²SCAN relaxations of forms, paths and saddles in the DFT code, 8 runs (107 to 108 atoms): 240 to 584 s each on 8 vCPUs (AMD EPYC, Intel Xeon).", "r²SCAN single point, with a search for lower electronic states, in the DFT code (108 atoms): 371 s on 16 vCPUs (AMD EPYC).", "PBEsol single point, with a search for lower electronic states, in the DFT code (108 atoms): 311 s on 8 vCPUs (AMD EPYC).", "RPBE single point, with a search for lower electronic states, in the DFT code (108 atoms): 339 s on 8 vCPUs (AMD EPYC)."]}